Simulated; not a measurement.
{"formula": "LaInO3", "space_group": "P6_3cm", "property": "a calculation that gave no result", "of": {"calculation": "a search for hops in a learned potential", "settings": {"ion": "La", "by": "interstitial"}}, "method": {"name": "a search for hops in a learned potential, for the crystal as relaxed in r²SCAN", "program": "UPET 0.3.1, and the DFT code"}, "notes": ["The remaining notes are on the crystal's structure and ground state.", "The gap in r²SCAN is typically 20 to 30% too narrow, by our tests."], "structure": {"cell": {"a": 6.61, "c": 12.437}, "sites": [["La", "2a", 0, 0, 0], ["La", "4b", "1/3", "2/3", 0.0302], ["In", "6c", 0.3337, 0, 0.2682], ["O", "2a", 0, 0, 0.2886], ["O", "4b", "1/3", "2/3", 0.2524], ["O", "6c", 0.3136, 0, 0.1012], ["O", "6c", 0.3531, 0, 0.4347]], "relaxed_in": "r²SCAN", "starting_structure": "a calculated one from the Alexandria database"}, "ground_state": {"method": "r²SCAN", "program": "dft", "energy_above_hull_meV_per_atom": 25, "magnetic_order": "none"}, "notes_on_the_results": {"notes": ["No barrier is given for interstitial La, since the search in the learned potential failed to reach the saddle of a hop that may decide the barrier, and a second search, in PET-OMat, gave no sound path either. So DFT had no sound path to calculate. The search ran in the learned potential PET-MAD, in a supercell of 90 atoms that repeats every 11.4 Å, with the crystal's lattice held. The interstitial and its saddles were then relaxed again in a cell of 270 atoms (16.9 Å), whose energies are given. The potential has no notion of charge. The interstitial can rest in several forms. The lowest turned up only along one of the paths, and is at (0.05, 0.48, 0.30), with 4 O at 2.18 to 2.48 Å, 1 more O at 2.56 Å and 2 In at 2.90 to 3.15 Å (1 atom of In has moved 2.0 Å). Form A, which is 0.07 eV higher, is at (0.19, 0.32, 0.24), with 3 O at 2.16 to 2.37 Å, 2 more O at 2.63 to 2.93 Å and 3 In at 3.01 to 3.11 Å (1 atom of In has moved 1.9 Å). Form B, which is 1.40 eV higher, is at (0.33, 0.33, 0.38), with 7 O at 2.28 to 2.61 Å, 3 In at 2.92 Å and 3 La at 3.20 Å. Form C, which is 1.32 eV higher, is at (0.33, 0.33, 0.16), with 7 O at 2.28 to 2.62 Å, 3 In at 2.92 Å and 3 La at 3.20 Å. Energies are counted from the interstitial's lowest form. The interstitial's lowest hops are one from form A to form B, of 4.26 Å, with its saddle at 2.09 eV in the smaller cell; one from form B to form B, of 3.80 Å along ⟨1 −1 0⟩, at 2.09 eV in the smaller cell; one from form A to form A, in which 2 atoms move together, by 3.76 and 3.49 Å, at 3.55 eV. A saddle that is given only for the smaller cell couldn't be followed into the larger. Of 76 candidate hops, 5 were followed to a saddle, and 2 of those proved to be several hops in a row. The search dropped 1 of the 76 beforehand, for lying over about 5 eV halfway or for sliding to another resting place. As the potential relaxes them, without DFT, the hops that it followed to a saddle cross the crystal in the ab plane at 2.09 eV, which fails a check and may be far off. That figure doesn't count as a value. Halfway along, and roughly relaxed by the potential in the smaller cell, one hop whose saddle wasn't reached lies at 0.17 eV. The search broke down there, so that is no result. Its band had its highest image at 13.54 eV when given up, which is no result either. The search was then repeated with PET-OMat as the potential. As the potential relaxes them, without DFT, the hops that it followed to a saddle cross the crystal in the ab plane at 1.15 eV, which fails a check and may be far off. That figure doesn't count as a value. Halfway along, and roughly relaxed by the potential in the smaller cell, one hop whose saddle wasn't reached lies at 0.12 eV (though its saddle is probably over 0.21). The search broke down there, so that is no result. Its band had its highest image at 20.42 eV when given up, which is no result either. Every barrier, place, length and energy here, but the perfect crystal's, comes from structures that the learned potential relaxed and DFT didn't. Fixed settings of the search for hops, unless a run says otherwise: BFGS relaxes the defect's forms to 0.015 eV/Å or for 150 steps, whichever comes first. Each hop is first relaxed halfway along, in up to 5 of the roomiest ways past the atoms in between. Only hops that may bear on a barrier, and a few more, get a band, by one of those ways. Another way gets one only if its middle lies below that band's top, so a lower way can be missed. A band starts with 5 to 9 images between its ends, and has springs of 1 eV/Å² and the improved tangent. FIRE moves it to 0.3 eV/Å or for 25 steps, and then, with its top image climbing and looser limits for the others, to 0.04 eV/Å or for 80 steps. A band that passes a resting place is split there. A top image that hasn't settled is then moved on its own, by BFGS. A hop is given up if its ends relax to other places, if over 0.12 eV/Å is left on its top image, or if an atom jumps over 2.2 Å between images. In a larger cell BFGS relaxes each form and saddle to 0.01 eV/Å or for 110 steps, with a saddle kept from moving along its unstable mode, or along its band if none is found. It counts as lost there if its fastest atom's distance to one of its 4 nearest neighbours changes by over 0.3 Å. Any band still running 120 minutes into the search is stopped, and so is any relaxation at 180 minutes. Fixed settings of the denser bands in PET-MAD: up to 12 hops that still have no saddle, and may decide the easiest path or the barrier that was asked for, get such bands from two starts, and keep the lower. Those have 7 to 35 images between their ends, whatever number the run has set, and springs of 5 eV/Å². FIRE moves them whole for up to 250 steps, and only then do their top images climb, by BFGS. They are given up 220 minutes into the search, and in this potential the search's other two limits on time are 180 minutes longer than usual. Within one search, any second potential only recalculates the energies, with no atom moved, and its figures aren't given here.", "The remaining notes are on the crystal's structure and ground state.", "The crystal lies 25 meV per atom above another structure of this formula, a measured one (COD 2013696) in space group Pnma."]}, "run_times": {"this_calculation": ["The learned potential PET-MAD, relaxations and nudged elastic bands for an interstitial's hops, then single points of the smaller cell in PET-OMat (91 atoms, at least 5 paths, minima and saddles relaxed again with 271 atoms): 5.2 h on 16 vCPUs (AMD EPYC).", "The learned potential PET-OMat, relaxations and nudged elastic bands for an interstitial's hops, then single points of the smaller cell in PET-MAD (91 atoms, at least 17 paths, minima and saddles relaxed again with 271 atoms): 4.5 h on 16 vCPUs (AMD EPYC).", "Together these used 156 vCPU-hours."]}}